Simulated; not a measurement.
{"formula": "GeSi", "space_group": "P2_1", "property": "refractive index and optical absorption", "method": {"name": "r²SCAN by independent particles, moved to HSE06's gap, without excitons, local fields, phonons or spin–orbit coupling", "program": "dft", "known_error": "In our tests on 54 crystals with direct gaps over 1.2 eV, it missed the refractive index measured below the gap by 3% on average, while Abbe numbers were about a quarter too high, and absorption near the edge was often only half the measured."}, "notes": ["The onsets share the error of HSE06's gap. In our tests on 150 semiconductors to which it gave 1 to 4 eV, HSE06 missed the measured gap by 0.3 eV on average, and was up to about 1 eV too narrow in ionic ones."], "caution": "Some of these results are doubtful; see the notes after them.", "values": {"refractive_index_at_long_wavelengths": 3.53, "electronic_permittivity": 12.4, "refractive_index_at_589_nm": 4.19, "refractive_index_at_589_nm_by_polarisation": {"at 36° from c": 4.18, "along b": 4.19, "at 36° from a": 4.21}, "birefringence_at_long_wavelengths": 0.012, "birefringence_at_589_nm": 0.029, "abbe_number": null, "onset_of_direct_absorption_at_1_per_μm_eV": 2.32, "onset_above_band_gap_eV": 1.32, "onset_of_direct_absorption_at_10_per_μm_eV": 2.61, "direct_absorption_at_589_nm_per_μm": 0.25, "efficiency_of_an_ideal_solar_cell_0.5_μm_thick_by_direct_absorption_percent": 6.9}, "structure": {"cell": {"a": 11.099, "b": 5.55, "c": 11.099, "beta": 90}, "sites": [["Ge", "2a", 0.0009, 0, 0.3764], ["Ge", "2a", 0.123, 0.2595, 0.9978], ["Ge", "2a", 0.1269, 0.7593, 0.7498], ["Ge", "2a", 0.247, 0.0003, 0.1262], ["Ge", "2a", 0.249, 0.5078, 0.3783], ["Ge", "2a", 0.3731, 0.7491, 0.9979], ["Ge", "2a", 0.3768, 0.2493, 0.2538], ["Ge", "2a", 0.4971, 0.0082, 0.8716], ["Si", "2a", 0.0008, 0.5077, 0.1264], ["Si", "2a", 0.1231, 0.7494, 0.2501], ["Si", "2a", 0.1268, 0.2496, 0.5016], ["Si", "2a", 0.2507, 0.5009, 0.8715], ["Si", "2a", 0.2526, 0.008, 0.6234], ["Si", "2a", 0.373, 0.2592, 0.7459], ["Si", "2a", 0.3769, 0.759, 0.5017], ["Si", "2a", 0.4972, 0.5012, 0.6216]], "relaxed_in": "r²SCAN", "starting_structure": "a calculated one from the Alexandria database"}, "ground_state": {"method": "r²SCAN", "program": "dft", "energy_above_hull_meV_per_atom": 8, "magnetic_order": "none"}, "notes_on_the_results": {"notes": ["Every transition is moved up by 0.34 eV, which makes the least direct gap 1.12 eV, as in HSE06. The band gap in HSE06 is 1.00 eV, and without phonons nothing is absorbed between the two.", "The transition across r²SCAN's least direct gap, at Γ, is forbidden or nearly so: its Kane energy 2|p|²/m is under 0.01 eV. The first transition at that point whose mean Kane energy is 1 eV or more lies 1.26 eV higher.", "Direct absorption that is under 1 per μm, but can still matter in a thick piece, begins at the least direct gap of 1.12 eV.", "The polarisations' onsets lie close together: their spread, from where one reaches 1 per μm to where all do, is 0.05 eV.", "Up to 8 eV, the mean ε₂, smoothed, has a peak of 38 at 4.4 eV.", "Light of 589 nm lies above the direct gap, so the index there is the real part of a complex one, which we haven't tested and which can change fast with the wavelength. The mean index rises by 0.9229 from 656 to 486 nm, for an Abbe number of 3.5, which doesn't count, since the crystal absorbs at or near those wavelengths.", "Sunlight (AM1.5G) offers 48.2 mA/cm² above the band gap of 1.00 eV, of which a film 500 nm thick on a mirror, with no reflection at its front, absorbs 11.1 by direct transitions. With only the radiative loss of a perfect absorber with that gap, a film's efficiency would be 6.9%.", "Spin–orbit coupling, which is left out, narrows the band gap by 0.05 eV, and may move the onsets by as much.", "The remaining notes are on the crystal's structure and ground state.", "At its size, the gap in r²SCAN is typically 20 to 40% too narrow, by our tests, and can be under half the real one."]}, "run_times": {"this_property": ["HSE06 single point with band energies (32 atoms, 18 k-points, bands at 6 k-points): 87 s on 32 vCPUs (AMD EPYC).", "r²SCAN single point with independent-particle optics, 2 runs (32 atoms, 60 k-points): 46 s (1 k-point for the optics, 46 empty bands) and 29 min (129 empty bands) on 16 vCPUs (AMD EPYC).", "Together these used 8.7 vCPU-hours."]}}